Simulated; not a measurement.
{"formula": "Sc4AsS4", "space_group": "I4/m", "property": "orbital make-up of the electronic states", "method": {"name": "r²SCAN, with Löwdin's projections of the states", "program": "our DFT code", "known_error": "In our tests on 61 crystals, our DFT code and VASP agreed within 0.05 eV on a centre and 1 point on a share nine times in ten, but another choice of orbitals often changes a share by 10 to 60% of itself, and typically moves a centre by 0.1 eV, or by 0.3 for an early metal's d and 0.7 for a metal's p."}, "notes": ["Our DFT code projects the states on free atoms' orbitals, made orthogonal by Löwdin's method, and our own script averages over energy, so counts and shares are approximate.", "A shell's centre is the mean energy of the middle 80% of its filled states, over all its element's atoms, and its marks are the means around their 10% and 90% points. Its count includes its share of the bonds, so a formally empty shell has one too.", "Energies are from the Fermi level, and states are counted down to −17 eV. A shell may have gaps between its marks, so its centre is a mean and needn't be a level. Weight in a distant band can pull a mark far out, and the centre too.", "Densities of states are of both spins, and are converged to about 5%, except beside narrow peaks and in dips. Those at the Fermi level are averaged over about 0.1 eV, so beside a steep edge they take in its tail.", "The rest of the states lies in shells that aren't named, such as most elements' outer s, or in no orbital, as between the atoms. Most metals' empty p shells aren't projected on, so their neighbours' counts and shares take in part of that weight.", "The d shell of Sc is wide enough to take in part of the neighbours' states, so its weight in the filled states and at the Fermi level can be too high."], "structure": {"cell": {"a": 8.352, "c": 5.219}, "sites": [["Sc", "8h", 0.1023, 0.2945, 0], ["As", "2a", 0, 0, 0], ["S", "8h", 0.1901, 0.6023, 0]], "relaxed_in": "r²SCAN", "starting_structure": "a calculated one from the Alexandria database"}, "values": {"filled_shells": {"Sc 3d": {"electrons_per_atom": 1.8, "centre_eV": null, "lower_mark_eV": null, "upper_mark_eV": -0.6}, "As 4s": {"electrons_per_atom": 1.6, "centre_eV": -10.65, "lower_mark_eV": -10.7, "upper_mark_eV": -10.0}, "As 4p": {"electrons_per_atom": 4.0, "centre_eV": -2.25, "lower_mark_eV": -4.6, "upper_mark_eV": -1.0}, "S 3p": {"electrons_per_atom": 4.8, "centre_eV": -4.61, "lower_mark_eV": -5.9, "upper_mark_eV": -3.3}}, "states_at_the_fermi_level_per_eV_per_atom": 0.28, "mean_states_per_eV_per_atom_in_ranges_from_the_fermi_level": {"−1.5 to 0 eV": 0.2, "−0.3 to 0 eV": 0.22, "0 to 0.3 eV": 0.37, "0 to 1.5 eV": 0.63}, "shares_at_the_fermi_level_percent": {"Sc 3d": 84, "S 3p": 7, "As 4p": 4, "the rest": 6}, "states_at_the_fermi_level_per_eV_per_atom_of_its_element": {"Sc 3d": 0.53, "As 4s": 0.001, "As 4p": 0.093, "S 3p": 0.043}}, "ground_state": {"method": "r²SCAN", "program": "our DFT code", "energy_above_hull_meV_per_atom": 73, "magnetic_order": "none"}, "notes_on_the_results": {"notes": ["Part of Sc 3d lies far down, among the s bands, which pull its lower mark down to −9.7 eV, and can pull its centre too, which comes out at −3.78 eV, so neither is given as a value.", "Within 1.5 eV of the Fermi level the density of states, per eV and atom and averaged over about 0.1 eV, is highest (1.41) at the upper end of that range. Within 1.5 eV of the Fermi level it is lowest (0.047) at −0.70 eV."]}, "run_times": {"this_property": ["Our DFT code, r²SCAN single point with density of states (9 atoms, 8×8×8 k-mesh, 15×15×15 k-mesh for the density of states): 34 s on 16 vCPUs (AMD EPYC)."]}}